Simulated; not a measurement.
{"case": "In in place of Ge or Si at the interface of SiO₂ on Si₀.₇₅Ge₀.₂₅(001)", "method": "The results below are calculated by density functional theory, and not measured. Each follows the name of its functional. The learned potential PET-MAD relaxed 333 starting structures. From its lowest, undistorted sites and displacements of the best, r²SCAN in our DFT code (PAW, 500 eV, Gaussian smearing of 0.1 eV) relaxed 34 to 0.02 eV/Å on a shifted 3×3 k-mesh, and gave the listed sites' values on 5×5. The slab has a dipole correction. Its two ends are held, at the distance that PET-MAD's relaxation or else the clean cell gave, unless r²SCAN's stress across it was over 0.3 GPa and so reset that. HSE06, also in our DFT code, ran on the whole cell at r²SCAN's structures. Its value is its difference from r²SCAN on 3×3, added to r²SCAN's. Taking that on 2×2 instead moves the energies and shifts that are given by up to 0.01 eV. For the lower density, only each region's lowest site, and any undistorted rival of a distorted one, were relaxed again by r²SCAN in a wider cell, with spin where they had it and values on 3×3. The meshes leave a change of under about 0.03 eV between the densities unresolved. A site has spin only where a moment is given. Nothing has spin–orbit coupling.", "check_against_measurements": "This method failed its check against measurements: at Si/SiO₂, r²SCAN missed six segregation energies from silicon's interior by 0.46 eV (root mean square), binding all five donors and acceptors 0.4 to 0.5 eV too weakly, and HSE06 did no better. Four energies that involve the oxide's interior put the dopant 2.5 to 4.6 eV too high there, and five potential steps missed measured changes in the band offset, mostly at unknown densities of dopant, by 1.06 eV, against 0.64 eV for guessing no change. No measurement tested the offsets themselves, which site is lowest, or any interface but SiO₂ on Si and on SiC.", "numerical_checks": "In 13 cases at insulators, r²SCAN single points in VASP came within 0.06 eV of our DFT code's for one segregation energy each and any shift, and a finer k-mesh moved those by up to 0.03 eV. A longer search found one lower site for that energy, of N by 0.18 eV, and a form of Se in Si that only a dense sheet can take.", "limits": "This is one ordered interface at 0 K, with one dopant atom in each cell. It has no steps, dislocations, vacancies, clusters or second phases, which can dominate a real sample, and nothing tests whether so much of the dopant would dissolve.", "interface": "Calculated figures here are r²SCAN's, unless another method is named. The slab has 29 Å of Si₀.₇₅Ge₀.₂₅(001), at r²SCAN's lattice constant (a = 5.495 Å), under 17 Å of SiO₂. The Si₀.₇₅Ge₀.₂₅ is an ordered stand-in for the random alloy, in which every atom has one Ge and three Si neighbours. Its planes come in pairs, alternately of pure Si and half Ge, and it ends in one plane of pure Si, so no Ge bonds to O. The oxide is one small network of SiO₄ tetrahedra, of about 2.2 g/cm³ on average, which stands in for the glass but repeats with the cell. The middle of its widest cage is about 3.0 Å from the nearest atom. No bond dangles, and hydrogen closes both outer faces. The cell has four Si atoms that bond both to O and to the semiconductor, with which they are counted. They lie in one plane, and each has two O neighbours. Two O atoms each bridge two of them. It is from 144 networks that were annealed by switching bonds under a model of springs. Of the denser ones, the learned potential PET-MAD picked and annealed four of low energy, and r²SCAN's energies chose among those. A real interface has many local structures, and this is only one. It was relaxed in r²SCAN with its top free, and its outer atoms at both ends are held from then on. Two dozen coolings of 3 ps with PET-MAD, which began at 700 to 1900 K, all returned to it.", "definitions": "The segregation energy is that of the cell with In on the lowest site found at the interface, less that with it on the lowest found in one side's interior, both in place of Ge or Si. It is negative where the dopant prefers the interface, which reaches from about 3.9 Å under the boundary to 2.7 Å over it. The boundary is the height at which Si₀.₇₅Ge₀.₂₅, below, meets SiO₂. The energies in sites count from that lowest site at the interface. Every cell is neutral and has one dopant, so in an interior too the dopants form a sheet. Its carriers can pass to the other side, 1 to 2 nm away, so that reference isn't a bulk crystal's at a set Fermi level. The shift, or potential step, is the rise that the dopant gives to the bands of SiO₂ against those of Si₀.₇₅Ge₀.₂₅, from the electrostatic potential at each side's deep atoms. In was also tried in place of O or as an interstitial, with DFT only where the potential put that near the lowest. Sites that replace different atoms are compared at the chemical potentials that the crystals Si, Ge and SiO₂ set, which is the oxygen-poor limit, with silica or germania in the quartz form.", "warnings": ["Some of these results are doubtful; see the notes after them."], "dopant_density_in_1e14_per_cm2": 1.66, "segregation_energy_eV": {"from the interior of Si₀.₇₅Ge₀.₂₅": {"r2SCAN": -0.12, "HSE06": -0.12}, "from the interior of SiO₂": {"r2SCAN": null, "HSE06": null}}, "potential_step_eV": {"r2SCAN": 0.22, "HSE06": 0.22}, "lowest_site_at_the_interface": {"relaxed_in": "r2SCAN", "place": "the third atomic layer of Si₀.₇₅Ge₀.₂₅", "sort": "in place of Ge", "height_over_the_boundary_A": -3.1, "neighbours": "3 Si at 2.52 to 2.60 Å and 1 Ge at 2.56 Å", "replaces_atom": 11}, "partition_energy_eV": {"inside SiO₂ less inside Si₀.₇₅Ge₀.₂₅": {"r2SCAN": null, "HSE06": null}}, "at_a_lower_density_in_r2SCAN": {"dopant_density_in_1e14_per_cm2": 0.83, "segregation_energy_eV": {"from the interior of Si₀.₇₅Ge₀.₂₅": -0.14, "from the interior of SiO₂": null}, "potential_step_eV": 0.23, "neighbours_at_the_interface": "3 Si at 2.53 to 2.57 Å and 1 Ge at 2.57 Å"}, "sites": [{"relaxed_in": "r2SCAN", "place": "the interior of Si₀.₇₅Ge₀.₂₅", "sort": "in place of Ge", "height_over_the_boundary_A": -14.2, "neighbours": "3 Si at 2.52 to 2.54 Å and 1 Ge at 2.58 Å", "replaces_atom": 43, "counts_as_the_interface": false, "energy_eV": {"r2SCAN": 0.16}}, {"relaxed_in": "r2SCAN", "place": "the interior of Si₀.₇₅Ge₀.₂₅", "sort": "in place of Si", "height_over_the_boundary_A": -11.4, "neighbours": "3 Si at 2.52 to 2.54 Å and 1 Ge at 2.58 Å", "replaces_atom": 36, "counts_as_the_interface": false, "energy_eV": {"r2SCAN": 0.12, "HSE06": 0.12}}, {"relaxed_in": "r2SCAN", "place": "the sixth atomic layer of Si₀.₇₅Ge₀.₂₅", "sort": "in place of Si", "height_over_the_boundary_A": -7.3, "neighbours": "3 Si at 2.52 to 2.55 Å and 1 Ge at 2.59 Å", "replaces_atom": 22, "counts_as_the_interface": false, "energy_eV": {"r2SCAN": 0.07}}, {"relaxed_in": "r2SCAN", "place": "the third atomic layer of Si₀.₇₅Ge₀.₂₅", "sort": "in place of Si", "height_over_the_boundary_A": -3.2, "neighbours": "3 Si at 2.50 to 2.58 Å and 1 Ge at 2.55 Å", "replaces_atom": 10, "counts_as_the_interface": true, "energy_eV": {"r2SCAN": 0.08}, "potential_step_eV": {"r2SCAN": 0.21}}, {"relaxed_in": "r2SCAN", "place": "the third atomic layer of Si₀.₇₅Ge₀.₂₅", "sort": "in place of Si", "height_over_the_boundary_A": -3.2, "neighbours": "3 Si at 2.52 to 2.60 Å and 1 Ge at 2.54 Å", "replaces_atom": 12, "counts_as_the_interface": true, "energy_eV": {"r2SCAN": 0.0, "HSE06": -0.02}, "potential_step_eV": {"r2SCAN": 0.18, "HSE06": 0.18}}, {"relaxed_in": "r2SCAN", "place": "the third atomic layer of Si₀.₇₅Ge₀.₂₅", "sort": "in place of Ge", "height_over_the_boundary_A": -3.1, "neighbours": "3 Si at 2.52 to 2.60 Å and 1 Ge at 2.56 Å", "replaces_atom": 11, "counts_as_the_interface": true, "energy_eV": {"r2SCAN": 0.0, "HSE06": 0.0}, "potential_step_eV": {"r2SCAN": 0.22, "HSE06": 0.22}}, {"relaxed_in": "r2SCAN", "place": "the second atomic layer of Si₀.₇₅Ge₀.₂₅", "sort": "in place of Ge", "height_over_the_boundary_A": -1.7, "neighbours": "3 Si at 2.52 to 2.56 Å and 1 Ge at 2.56 Å", "replaces_atom": 7, "counts_as_the_interface": true, "energy_eV": {"r2SCAN": 0.16}, "potential_step_eV": {"r2SCAN": 0.03}}, {"relaxed_in": "r2SCAN", "place": "the first atomic layer of Si₀.₇₅Ge₀.₂₅", "sort": "in place of Si", "height_over_the_boundary_A": -0.4, "neighbours": "2 O at 1.99 to 2.05 Å, 1 Si at 2.58 Å and 1 Ge at 2.63 Å", "replaces_atom": 3, "counts_as_the_interface": true, "energy_eV": {"r2SCAN": 1.26}, "potential_step_eV": {"r2SCAN": 1.01}}, {"relaxed_in": "r2SCAN", "place": "the interior of SiO₂", "sort": "in place of Si", "height_over_the_boundary_A": 7.0, "neighbours": "4 O at 1.99 to 2.04 Å", "replaces_atom": 104, "largest_move_of_another_atom_A": 0.6, "moment_muB": {"r2SCAN": 0.4}, "counts_as_the_interface": false, "energy_eV": {"r2SCAN": 5.36}, "raises_the_upper_ends_levels_against_the_lowers_by_eV": {"r2SCAN": 2.99}}, {"relaxed_in": "r2SCAN", "place": "the interior of SiO₂", "sort": "as an interstitial", "height_over_the_boundary_A": 7.9, "neighbours": "3 O at 2.80 to 3.17 Å and 2 Si at 3.78 to 3.98 Å", "moment_muB": {"r2SCAN": 0.8}, "counts_as_the_interface": false, "energy_eV": {"r2SCAN": 1.03}, "raises_the_upper_ends_levels_against_the_lowers_by_eV": {"r2SCAN": -1.6}}, {"relaxed_in": "r2SCAN", "place": "the interior of SiO₂", "sort": "in place of Si", "height_over_the_boundary_A": 9.0, "neighbours": "4 O at 1.97 to 2.02 Å", "replaces_atom": 102, "moment_muB": {"r2SCAN": 0.5}, "counts_as_the_interface": false, "energy_eV": {"r2SCAN": 5.52}, "raises_the_upper_ends_levels_against_the_lowers_by_eV": {"r2SCAN": 3.0}}, {"relaxed_in": "r2SCAN", "place": "the interior of SiO₂", "sort": "as an interstitial", "height_over_the_boundary_A": 9.2, "neighbours": "2 O at 2.65 to 2.81 Å and 2 Si at 3.41 to 3.84 Å", "moment_muB": {"r2SCAN": 0.8}, "counts_as_the_interface": false, "energy_eV": {"r2SCAN": 1.08}, "raises_the_upper_ends_levels_against_the_lowers_by_eV": {"r2SCAN": -1.47}}], "change_in_an_electrons_potential_energy": {"about": "In r²SCAN, with the dopant on that lowest site: the median over the other atoms in slices of 4 Å, against the deep atoms of Si₀.₇₅Ge₀.₂₅.", "height_over_the_boundary_A": [-29, -27, -22, -18, -14, -10, -6, -2, 2, 6, 10, 14, 17], "eV": [0.0, 0.0, 0.0, 0.0, 0.01, 0.03, 0.08, 0.16, 0.23, 0.22, 0.22, 0.23, 0.22]}, "why_null": ["For r²SCAN's segregation energy from SiO₂, HSE06's segregation energy from SiO₂, r²SCAN's partition energy, HSE06's partition energy and the lower density's energy from SiO₂: inside SiO₂ the dopant trades charge with Si₀.₇₅Ge₀.₂₅, so that its energy there is largely that of charging the slab, and depends on its depth."], "structures": {"about": "Cartesian positions in Å, both relaxed in r²SCAN. The doped one has the lowest site at the interface, and began from PET-MAD's relaxed structure. Atoms count from 1.", "cell": [[7.7711, 0.0, 0.0], [0.0, 7.7711, 0.0], [0.0, 0.0, 60.6034]], "boundary_z": 36.75, "held_atoms": [81, 82, 83, 84, 85, 86, 87, 88, 89, 90, 91, 92, 93, 94, 95, 96, 97, 98, 105, 108, 119, 120, 121, 122, 143, 144, 148, 149, 162], "clean": ["Si 6.078 1.898 36.127", "Si 5.504 5.897 36.236", "Si 1.533 2.021 36.239", "Si 2.359 5.740 36.272", "Ge 5.836 3.930 34.938", "Si 5.748 7.756 34.843", "Ge 1.997 7.765 35.046", "Si 1.937 3.900 34.893", "Ge 3.876 3.869 33.500", "Si 3.837 0.013 33.499", "Ge 0.017 7.734 33.572", "Si 0.004 3.924 33.527", "Si 3.872 1.922 32.124", "Si 3.852 5.846 32.146", "Si 0.005 1.953 32.203", "Si 7.770 5.821 32.138", "Si 5.842 1.911 30.825", "Si 5.811 5.859 30.816", "Si 1.918 1.970 30.807", "Si 1.929 5.806 30.785", "Ge 5.847 3.883 29.454", "Si 5.804 0.002 29.433", "Ge 1.953 0.007 29.431", "Si 1.906 3.882 29.422", "Ge 3.862 3.880 28.041", "Si 3.898 0.006 28.034", "Ge 7.741 7.770 28.027", "Si 0.003 3.886 28.028", "Si 3.880 1.925 26.657", "Si 3.880 5.846 26.668", "Si 7.759 1.962 26.656", "Si 7.761 5.809 26.655", "Si 5.819 1.923 25.308", "Si 5.818 5.848 25.312", "Si 1.935 1.964 25.314", "Si 1.938 5.807 25.317", "Ge 5.842 3.887 23.938", "Si 5.800 -0.001 23.937", "Ge 1.959 -0.001 23.943", "Si 1.917 3.886 23.939", "Ge 3.857 3.885 22.535", "Si 3.897 0.000 22.536", "Ge 7.744 7.770 22.538", "Si 0.013 3.886 22.538", "Si 3.879 1.923 21.163", "Si 3.879 5.848 21.163", "Si 7.766 1.962 21.165", "Si 7.766 5.809 21.164", "Si 5.823 1.923 19.818", "Si 5.823 5.847 19.818", "Si 1.937 1.962 19.817", "Si 1.937 5.809 19.816", "Ge 5.845 3.885 18.445", "Si 5.805 0.000 18.445", "Ge 1.959 0.000 18.444", "Si 1.919 3.885 18.444", "Ge 3.860 3.885 17.041", "Si 3.902 0.000 17.043", "Ge 7.745 0.000 17.041", "Si 0.016 3.885 17.043", "Si 3.882 1.923 15.669", "Si 3.882 5.848 15.670", "Si 7.768 1.963 15.669", "Si 7.768 5.808 15.669", "Si 5.825 1.925 14.323", "Si 5.825 5.846 14.323", "Si 1.940 1.960 14.323", "Si 1.940 5.811 14.323", "Ge 5.845 3.886 12.947", "Si 5.808 0.000 12.954", "Ge 1.960 0.000 12.947", "Si 1.923 3.885 12.955", "Ge 3.858 3.886 11.545", "Si 3.908 0.000 11.554", "Ge 7.743 0.000 11.545", "Si 0.022 3.886 11.554", "Si 3.885 1.919 10.178", "Si 3.885 5.852 10.178", "Si 7.771 1.967 10.179", "Si 7.771 5.805 10.179", "Si 5.828 1.943 8.837", "Si 5.828 5.828 8.837", "Si 1.943 1.943 8.837", "Si 1.943 5.828 8.837", "Ge 5.828 3.886 7.463", "Si 5.828 0.000 7.463", "Ge 1.943 0.000 7.463", "Si 1.943 3.886 7.463", "H 4.639 3.886 6.500", "H 7.017 3.886 6.500", "H 6.982 0.000 6.528", "H 4.674 0.000 6.528", "H 3.132 0.000 6.500", "H 0.754 0.000 6.500", "H 0.789 3.886 6.528", "H 3.097 3.886 6.528", "Si 1.679 1.050 52.481", "Si 4.828 1.709 52.430", "Si 5.708 2.618 49.634", "Si 2.192 5.309 46.961", "Si 3.246 2.500 47.759", "Si 3.583 0.050 45.852", "Si 0.408 5.369 44.372", "Si 7.330 2.585 43.674", "Si 5.673 6.697 53.103", "Si 6.471 5.452 39.114", "Si 0.848 1.687 49.644", "Si 0.660 5.864 52.518", "Si 1.592 6.128 39.198", "Si 4.865 2.544 41.708", "Si 6.780 0.115 45.520", "Si 2.473 6.893 43.010", "Si 6.314 5.527 50.450", "Si 2.009 1.757 41.981", "Si 6.105 2.251 39.030", "Si 1.358 1.457 39.128", "Si 4.096 5.524 40.944", "Si 0.080 6.860 48.335", "H 1.034 1.482 53.723", "H 5.145 3.003 53.045", "H 1.519 4.835 53.103", "H 4.683 6.057 53.972", "O 3.940 5.775 36.702", "O 4.717 2.308 48.401", "O 1.003 2.541 42.951", "O 2.837 7.581 44.433", "O 5.131 1.861 40.260", "O 1.892 7.709 39.144", "O 7.511 1.467 39.168", "O 3.085 1.431 46.548", "O 4.602 4.114 41.515", "O 1.657 0.186 42.106", "O 6.360 3.845 39.051", "O 3.552 1.943 42.427", "O 3.183 6.577 46.803", "O 2.723 5.399 40.089", "O 7.180 4.125 44.143", "O 6.387 6.038 37.602", "O 1.572 5.553 37.682", "O 1.473 5.628 43.175", "O 5.177 0.104 45.642", "O 5.400 1.847 37.623", "O 7.171 6.200 53.504", "O 1.528 7.214 52.289", "O 1.319 5.033 45.647", "O 7.261 1.541 44.912", "O 7.687 1.903 36.373", "O 5.601 0.539 53.247", "O 3.244 1.429 52.516", "O 1.869 2.241 40.446", "O 3.824 6.472 42.227", "O 2.107 2.334 48.888", "O 0.114 5.846 39.786", "O 5.560 4.151 50.108", "O 0.990 1.846 51.244", "O 6.501 6.344 49.065", "O 0.839 0.116 49.308", "O 1.996 2.160 37.808", "O 0.016 5.309 51.121", "O 6.138 2.252 42.645", "O 7.269 6.691 44.551", "O 5.406 6.317 51.535", "O 7.231 2.360 49.160", "O 7.463 7.628 46.965", "O 3.104 4.016 47.231", "O 1.102 5.622 48.117", "O 5.280 6.094 40.001", "O 5.322 1.673 50.885"], "doped": ["Si 6.066 1.905 36.079", "Si 5.480 5.866 36.214", "Si 1.535 2.015 36.191", "Si 2.386 5.706 36.260", "Ge 5.847 3.932 34.832", "Si 5.649 7.744 34.852", "Ge 2.073 7.743 35.070", "Si 1.929 3.899 34.809", "Ge 3.871 3.876 33.413", "Si 3.814 0.022 33.452", "In 0.023 7.695 33.539", "Si 0.011 3.923 33.429", "Si 3.865 1.922 32.034", "Si 3.847 5.860 32.058", "Si 0.007 2.011 31.994", "Si 7.773 5.717 31.900", "Si 5.818 1.933 30.692", "Si 5.782 5.838 30.674", "Si 1.939 1.997 30.663", "Si 1.958 5.783 30.634", "Ge 5.807 3.879 29.280", "Si 5.798 0.005 29.306", "Ge 1.956 0.010 29.301", "Si 1.940 3.880 29.240", "Ge 3.861 3.880 27.837", "Si 3.897 0.006 27.895", "Ge 7.738 7.772 27.900", "Si -0.002 3.889 27.895", "Si 3.879 1.910 26.493", "Si 3.880 5.860 26.503", "Si 7.756 1.962 26.519", "Si 7.758 5.813 26.518", "Si 5.824 1.918 25.156", "Si 5.823 5.856 25.160", "Si 1.926 1.959 25.164", "Si 1.930 5.814 25.167", "Ge 5.843 3.888 23.792", "Si 5.805 0.000 23.779", "Ge 1.950 0.000 23.787", "Si 1.914 3.887 23.794", "Ge 3.855 3.886 22.389", "Si 3.895 0.001 22.386", "Ge 7.743 7.771 22.375", "Si 0.012 3.887 22.387", "Si 3.878 1.925 21.012", "Si 3.878 5.847 21.012", "Si 7.765 1.965 21.009", "Si 7.765 5.807 21.007", "Si 5.821 1.925 19.663", "Si 5.820 5.847 19.663", "Si 1.937 1.964 19.662", "Si 1.937 5.808 19.661", "Ge 5.843 3.886 18.287", "Si 5.803 0.000 18.289", "Ge 1.959 0.000 18.288", "Si 1.919 3.885 18.286", "Ge 3.859 3.885 16.881", "Si 3.901 0.000 16.885", "Ge 7.744 0.000 16.884", "Si 0.015 3.885 16.884", "Si 3.882 1.922 15.508", "Si 3.882 5.849 15.509", "Si 7.767 1.962 15.509", "Si 7.767 5.809 15.509", "Si 5.825 1.925 14.161", "Si 5.825 5.846 14.161", "Si 1.939 1.960 14.161", "Si 1.939 5.811 14.162", "Ge 5.845 3.885 12.784", "Si 5.808 0.000 12.790", "Ge 1.959 0.000 12.783", "Si 1.922 3.885 12.791", "Ge 3.857 3.885 11.381", "Si 3.907 0.000 11.389", "Ge 7.743 0.000 11.380", "Si 0.022 3.885 11.389", "Si 3.885 1.919 10.012", "Si 3.885 5.852 10.012", "Si 7.771 1.966 10.012", "Si 7.771 5.804 10.012", "Si 5.828 1.943 8.668", "Si 5.828 5.828 8.668", "Si 1.943 1.943 8.668", "Si 1.943 5.828 8.668", "Ge 5.828 3.886 7.294", "Si 5.828 0.000 7.294", "Ge 1.943 0.000 7.294", "Si 1.943 3.886 7.294", "H 4.639 3.886 6.331", "H 7.017 3.886 6.331", "H 6.982 0.000 6.359", "H 4.674 0.000 6.359", "H 3.132 0.000 6.331", "H 0.754 0.000 6.331", "H 0.789 3.886 6.359", "H 3.097 3.886 6.359", "Si 1.679 1.050 52.481", "Si 4.828 1.709 52.430", "Si 5.705 2.622 49.631", "Si 2.189 5.312 46.935", "Si 3.244 2.506 47.749", "Si 3.580 0.059 45.825", "Si 0.412 5.374 44.347", "Si 7.325 2.592 43.642", "Si 5.673 6.697 53.103", "Si 6.483 5.472 39.089", "Si 0.849 1.688 49.637", "Si 0.660 5.864 52.518", "Si 1.595 6.157 39.156", "Si 4.861 2.559 41.668", "Si 6.777 0.124 45.498", "Si 2.475 6.907 42.980", "Si 6.316 5.532 50.446", "Si 2.002 1.765 41.938", "Si 6.120 2.278 39.001", "Si 1.355 1.476 39.077", "Si 4.096 5.544 40.908", "Si 0.075 6.869 48.318", "H 1.034 1.482 53.723", "H 5.145 3.003 53.045", "H 1.519 4.835 53.103", "H 4.683 6.057 53.972", "O 3.952 5.577 36.723", "O 4.713 2.314 48.397", "O 0.995 2.541 42.914", "O 2.834 7.604 44.401", "O 5.137 1.877 40.220", "O 1.914 7.735 39.070", "O 7.507 1.455 39.112", "O 3.087 1.436 46.536", "O 4.598 4.129 41.473", "O 1.661 0.191 42.063", "O 6.417 3.862 39.075", "O 3.545 1.958 42.379", "O 3.178 6.580 46.766", "O 2.721 5.430 40.056", "O 7.181 4.133 44.108", "O 6.391 6.010 37.559", "O 1.559 5.551 37.650", "O 1.477 5.641 43.152", "O 5.173 0.110 45.612", "O 5.408 1.932 37.583", "O 7.171 6.200 53.504", "O 1.528 7.214 52.289", "O 1.320 5.023 45.620", "O 7.256 1.549 44.882", "O 7.682 1.925 36.300", "O 5.601 0.539 53.247", "O 3.244 1.429 52.516", "O 1.852 2.252 40.405", "O 3.829 6.484 42.200", "O 2.104 2.340 48.877", "O 0.116 5.912 39.753", "O 5.563 4.156 50.102", "O 0.993 1.841 51.238", "O 6.502 6.351 49.061", "O 0.841 0.119 49.290", "O 1.971 2.209 37.764", "O 0.017 5.313 51.118", "O 6.129 2.265 42.614", "O 7.275 6.697 44.537", "O 5.406 6.317 51.535", "O 7.229 2.360 49.159", "O 7.449 7.642 46.951", "O 3.101 4.021 47.220", "O 1.095 5.631 48.086", "O 5.279 6.111 39.962", "O 5.319 1.677 50.883"]}, "notes_on_the_results": {"warnings": ["The doped cell has a partly filled band. So its step includes the band bending in Si₀.₇₅Ge₀.₂₅ by any carriers that balance the dopant's charge, and isn't a change in the band offset."]}, "run_times": ["r²SCAN relaxation in our DFT code, 53 runs (168 to 336 atoms): 110 to 1,705 s each on 16 vCPUs (AMD EPYC).", "search of the dopant's sites with the learned potential PET-MAD (168 atoms): 1,090 s on 16 vCPUs (AMD EPYC).", "r²SCAN single point in our DFT code, 28 runs (2 to 336 atoms): 8 to 402 s each on 16 vCPUs (AMD EPYC).", "r²SCAN single point in our DFT code, 7 runs (168 to 336 atoms): 226 to 623 s each on 32 vCPUs (AMD EPYC).", "HSE06 single point in our DFT code, 4 runs (168 atoms): 171 to 243 s each on 32 vCPUs (AMD EPYC).", "HSE06 single point in our DFT code, 6 runs (2 to 168 atoms): 9 to 170 s each on 16 vCPUs (AMD EPYC).", "r²SCAN band edges of a bulk crystal in our DFT code, 2 runs (8 atoms): 6 to 10 s each on 16 vCPUs (AMD EPYC).", "HSE06 band edges of a bulk crystal in our DFT code (8 atoms): 12 s on 16 vCPUs (AMD EPYC)."]}